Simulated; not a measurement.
{"formula": "LaYI5", "space_group": "P2_1/m", "property": "altermagnetism and spin splitting", "method": {"name": "r²SCAN+rVV10", "program": "dft", "known_error": "Its classing of a given order agreed with a second analysis for all 137 antiferromagnets in our tests, so it is as sure as the calculated order and structure."}, "notes": ["The values leave out spin–orbit coupling.", "The remaining notes are on the crystal's structure and ground state.", "r²SCAN+rVV10 can choose the wrong magnetic order, or give one to a crystal that really has none."], "caution": "The crystal's structure or ground state is in some doubt; see the notes after the results.", "structure": {"cell": {"a": 8.595, "b": 4.328, "c": 14.359, "beta": 90}, "sites": [["La", "2e", 0.0892, 0.25, 0.1597], ["Y", "2e", 0.5847, 0.25, 0.6566], ["I", "2e", 0.1557, 0.25, 0.9272], ["I", "2e", 0.3136, 0.25, 0.4881], ["I", "2e", 0.6505, 0.25, 0.283], ["I", "2e", 0.6346, 0.25, 0.8745], ["I", "2e", 0.9491, 0.25, 0.6736]], "relaxed_in": "r²SCAN+rVV10", "starting_structure": "a calculated one from the Alexandria database"}, "values": {"is_altermagnet": false, "largest_spin_moment_within_a_sphere_μB": 0.2}, "ground_state": {"method": "r²SCAN+rVV10", "program": "dft", "energy_above_hull_meV_per_atom": 20, "magnetic_order": "antiferromagnetic"}, "notes_on_the_results": {"notes": ["In the calculated order, spins are parallel out to 5.20 Å, and opposed in all of the La–La pairs at 5.30 Å and in all of the La–Y pairs at 6.72 Å. The real crystal's pattern can be another.", "It isn't an altermagnet, since a translation takes one spin's atoms to the other's, which makes the two spins' bands the same at every k-point. None of the orders that were searched is one.", "The remaining notes are on the crystal's structure and ground state.", "In r²SCAN+rVV10, a gap as narrow as this crystal's is often half the real one, or less."]}}